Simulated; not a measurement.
{"title": "The residual resistivity of TiSi2 (C54) with Zn on sites of Si, 11.9 for each 100 of all its sites, which is 18% of its Si sites", "composition, at.%": {"Ti": 33.3, "Si": 54.8, "Zn": 11.9}, "the perfect crystal": "TiSi2 (C54), Fddd (70)", "series": ["The residual resistivity of TiSi2 (C54) with Zn on sites of Si", "The residual resistivity of TiSi2 (C54) with defects, about 12 for each 100 of all the crystal's sites", "The residual resistivity of silicides with Zn on sites of Si, about 12 for each 100 of all the crystal's sites"], "method": "The Kubo–Greenwood formula, summed by our own script on the levels and velocities of plane-wave PAW DFT in VASP 6.6.1, in r²SCAN, PBEsol and LDA, all on structures that PBEsol relaxed at 400 eV on 2×2×2 k-points. Each method has one self-consistent run on each cell, on 8 other inequivalent k-points, at 400 eV, with a Gaussian smearing of 0.1 eV and the PBE PAW datasets Si, Ti_pv and Zn. The runs have no spin, and no moments were tried. A periodic cell conducts perfectly by itself, so each one's conductivity, as a mean over directions, was summed with an added scattering rate η of 0.1 to 0.5 eV (a Lorentzian's half width), and fitted to 1/(ρ + aη) + cη. The result is the cells' mean ρ, and the extrapolation is our own. The atoms are at rest, so it leaves out phonons, as well as grain boundaries, surfaces, spin–orbit coupling and localisation beyond the cell.", "structures found by": "Three supercells of different shapes each had 70 Ti and 140 Si sites. In each, 25 random Si atoms were replaced by Zn. Each cell was shaken and relaxed on the learned potential PET-MAD, and PBEsol then relaxed its atoms and its cell. The disorder is frozen in, and wasn't annealed. We didn't calculate whether the crystal would hold so much, or would hold it in this form, so a real film may instead have other defects, clusters or a second phase.", "our tests": "We compared about 680 of our results with about 3 defects for each 100 sites, in PBEsol, with the dilute limit by another method and program, which they needn't match exactly. In hosts with ample carriers, about 530 defects with no spin gave a median of 0.99 times that limit, with four fifths between 0.78 and 1.22 times, and all between 0.3 and 2.5. Another 70 weak scatterers, whose limit is under 5 µΩ·cm, gave 0.8 to 2.3 times, and 34 that were run with spin 0.2 to 1.9. In semimetals and other hosts with few carriers, 46 gave 0.1 to 3.3 times. That leaves out the cases that we call unresolved and ten whose guests lay in another place, and no larger amount was compared. The functionals share these errors, so their spread is no bound on them.", "lab check": "This method narrowly passed its lab check on crystals. r²SCAN (or PBEsol, for three with moments) was off by a factor of 1.32 on average, where our limit for passing is 1.35, against the measured residual resistivities of 21 crystals with 2 to 26% of vacancies or solutes. It gave 0.6 to 1.3 times the measured value, but 3.5 times for one nitride whose perfect crystal is unstable. It put in the right order all ten pairs that differ only in amount, and whose measured values differ by over 20%. None had interstitials or exchanged atoms, and none was of NiAl, TiN, Ru, Mo, Rh or Ir.", "results": {"r²SCAN": {"the residual resistivity, in µΩ·cm": 64.8, "the same from each cell alone, µΩ·cm": [62.2, 68.9, 63.1], "the same from η of 0.2 to 0.6 eV, µΩ·cm": 66.5, "the same for the perfect crystal, which should give zero, µΩ·cm": 1.1, "states at the Fermi level, per eV and atom": 0.53, "the perfect crystal's states there": 0.36}, "PBEsol": {"the residual resistivity, in µΩ·cm": 63.2, "the same from each cell alone, µΩ·cm": [60.5, 67.5, 61.7], "the same from η of 0.2 to 0.6 eV, µΩ·cm": 65.2, "the same for the perfect crystal, which should give zero, µΩ·cm": 1.4, "states at the Fermi level, per eV and atom": 0.58, "the perfect crystal's states there": 0.39}, "LDA": {"the residual resistivity, in µΩ·cm": 63.9, "the same from each cell alone, µΩ·cm": [61.2, 68.2, 62.4], "the same from η of 0.2 to 0.6 eV, µΩ·cm": 66.0, "the same for the perfect crystal, which should give zero, µΩ·cm": 1.4, "states at the Fermi level, per eV and atom": 0.59, "the perfect crystal's states there": 0.4}}, "the methods' range, as % of their mean": 3, "the resistivity over the number of defects for each 100 of all the sites, µΩ·cm": {"r²SCAN": 5.4, "PBEsol": 5.3, "LDA": 5.4}, "each element's rough share of the states at the Fermi level within the atoms' spheres, in r²SCAN, %": {"Ti": 80, "Si": 13, "Zn": 8}, "the relaxed cells, in PBEsol": {"density, g/cm³": 4.58, "the perfect crystal's density, g/cm³": 4.18, "swelling over the perfect crystal with as many sites, % by volume (unsure by 0.5 points or more)": 2.8, "the largest principal strain of any cell against the perfect crystal, at equal volumes, % (unsure by up to 2 points)": 0.6, "rms move of the atoms from their sites, Å": 0.08, "shortest and typical distance from an atom of the first element to the nearest of the second, Å": {"Zn–Zn": [2.59, 2.77], "Zn–Ti": [2.57, 2.62], "Zn–Si": [2.51, 2.57], "Ti–Ti": [2.93, 3.13], "Ti–Si": [2.47, 2.53], "Si–Si": [2.46, 2.52]}}, "the first cell": {"vectors, Å": [[-4.81, -12.309, 4.295], [4.818, 4.117, 12.934], [-12.015, 8.208, 4.309]], "atoms, Å": [["Si", -15.6, -3.45, 10.69], ["Si", -3.55, -8.88, 6.46], ["Si", -14.43, -2.8, 12.9], ["Si", -2.41, -5.53, 8.65], ["Si", -3.66, -3.4, 6.48], ["Si", -3.59, -0.67, 6.41], ["Si", -2.44, -2.81, 8.59], ["Si", -2.37, 2.69, 8.62], ["Si", -1.13, 3.42, 6.52], ["Si", 0.02, 1.31, 8.63], ["Si", -4.76, -5.48, 12.91], ["Si", -3.58, -4.74, 10.8], ["Si", -2.39, -6.86, 12.98], ["Si", -2.46, -1.37, 12.88], ["Si", -1.27, -0.67, 10.74], ["Si", 0.07, -2.67, 12.99], ["Si", 0.0, 2.79, 12.94], ["Si", 1.27, 0.66, 10.78], ["Si", 1.23, 3.41, 10.8], ["Si", 2.44, 1.37, 12.97], ["Si", -2.38, -5.44, 17.24], ["Si", -1.18, -7.48, 15.12], ["Si", -1.18, -4.78, 15.12], ["Si", -4.79, -10.97, 4.29], ["Si", -4.83, -5.46, 4.34], ["Si", 1.28, -3.38, 15.09], ["Si", -2.4, -6.82, 4.3], ["Si", -2.4, -1.31, 4.29], ["Si", -1.27, -3.42, 2.19], ["Si", -1.22, -0.72, 2.12], ["Si", -12.04, 5.49, 8.65], ["Si", -4.8, -9.57, 8.65], ["Si", -6.05, 0.65, 6.39], ["Si", -4.94, 1.41, 8.53], ["Si", -3.65, 4.79, 6.51], ["Si", -2.44, 5.5, 8.63], ["Si", -7.15, -1.31, 12.92], ["Si", -6.04, -3.4, 10.75], ["Si", -6.0, -0.63, 10.75], ["Si", -4.77, 2.78, 12.96], ["Si", -3.54, 3.41, 10.8], ["Si", -2.4, 1.36, 12.92], ["Si", -2.39, 6.86, 12.96], ["Si", -1.17, 4.83, 10.78], ["Si", -5.97, -4.8, 15.07], ["Si", 0.04, 5.49, 12.95], ["Si", -4.83, -1.32, 17.21], ["Si", -3.61, -3.39, 15.1], ["Si", -3.67, -0.7, 15.06], ["Si", -2.41, -2.78, 17.25], ["Si", -1.19, 0.72, 15.07], ["Si", -1.24, 3.46, 15.06], ["Si", -4.86, -2.74, 4.29], ["Si", -4.76, 2.75, 4.3], ["Si", -3.58, 0.75, 2.14], ["Si", -2.4, 1.39, 4.26], ["Si", -7.22, -5.45, 8.57], ["Si", -6.05, -7.54, 6.48], ["Si", -6.03, -4.82, 6.45], ["Si", -4.81, -6.88, 8.61], ["Si", -4.81, -1.32, 8.59], ["Si", -8.31, 4.71, 6.5], ["Si", -8.42, 7.43, 6.43], ["Si", -7.13, 5.43, 8.61], ["Si", -12.02, -1.33, 12.89], ["Si", -10.75, -3.46, 10.73], ["Si", -10.82, -0.66, 10.75], ["Si", -9.58, -2.81, 12.88], ["Si", -9.63, 2.7, 12.93], ["Si", -8.47, 3.46, 10.84], ["Si", -7.21, 1.38, 12.94], ["Si", -7.18, 6.87, 12.89], ["Si", -5.96, 4.83, 10.79], ["Si", -6.01, 7.53, 10.81], ["Si", -4.77, 5.48, 12.95], ["Si", -9.69, -1.34, 17.19], ["Si", -8.42, -3.41, 15.06], ["Si", -8.41, -0.62, 15.09], ["Si", -7.21, -2.77, 17.22], ["Si", -7.15, 2.72, 17.2], ["Si", -5.94, 3.44, 15.1], ["Si", -4.75, 1.41, 17.24], ["Si", -9.61, 2.78, 4.28], ["Si", -3.61, 7.53, 15.09], ["Si", -7.17, 1.4, 4.31], ["Si", -12.07, -5.47, 8.56], ["Si", -10.75, -7.51, 6.43], ["Si", -10.82, -4.81, 6.44], ["Si", -9.58, -6.86, 8.59], ["Si", -9.6, -1.32, 8.61], ["Si", -8.4, -3.38, 6.41], ["Si", -8.43, -0.73, 6.46], ["Si", -7.23, -2.8, 8.63], ["Si", -1.19, -4.8, 6.48], ["Si", -12.01, 1.31, 12.95], ["Si", -0.06, -1.41, 8.6], ["Si", -9.61, 5.51, 12.92], ["Si", 2.45, 2.76, 8.62], ["Si", -8.43, 8.87, 10.71], ["Si", -13.16, -0.67, 15.11], ["Si", 0.01, -5.43, 12.93], ["Si", -10.86, 3.44, 15.08], ["Si", -9.59, 1.38, 17.27], ["Si", -8.43, 4.87, 15.06], ["Si", -7.28, 5.51, 17.23], ["Si", -6.05, 8.91, 15.11], ["Si", -10.79, -0.71, 19.38], ["Si", -14.39, -1.29, 8.65], ["Si", -8.4, 0.76, 19.37], ["Si", -12.01, -2.72, 8.59], ["Si", -12.02, 2.77, 8.66], ["Si", -10.87, 0.68, 6.46], ["Si", -10.79, 3.41, 6.47], ["Si", -9.6, 1.36, 8.58], ["Si", -9.59, 6.83, 8.61], ["Ti", -1.19, -6.15, 10.81], ["Ti", -2.41, -8.26, 8.66], ["Ti", -1.13, 2.08, 10.79], ["Ti", -2.41, -0.03, 8.56], ["Ti", -3.58, -6.13, 15.09], ["Ti", 0.0, 4.09, 8.7], ["Ti", -1.24, -2.04, 15.09], ["Ti", -2.38, -4.12, 13.01], ["Ti", -3.63, -2.0, 2.15], ["Ti", -0.06, 0.05, 12.85], ["Ti", -5.94, -10.27, 6.44], ["Ti", 2.4, 4.12, 12.94], ["Ti", -3.64, -6.14, 6.47], ["Ti", -4.8, -8.2, 4.32], ["Ti", -1.31, -2.1, 6.45], ["Ti", -2.41, -4.08, 4.39], ["Ti", 1.27, 2.06, 6.47], ["Ti", 0.01, 0.0, 4.16], ["Ti", -3.56, 6.15, 10.84], ["Ti", -4.74, 4.06, 8.71], ["Ti", -6.04, -2.08, 15.12], ["Ti", -7.16, -4.08, 12.97], ["Ti", -3.58, 2.01, 15.03], ["Ti", -4.8, 0.07, 12.91], ["Ti", -1.16, 6.2, 15.09], ["Ti", -2.35, 4.13, 12.88], ["Ti", -8.42, -6.1, 6.43], ["Ti", -4.82, -4.09, 17.2], ["Ti", -6.01, -2.06, 6.5], ["Ti", -7.23, -4.17, 4.28], ["Ti", -3.57, 2.05, 6.46], ["Ti", -4.77, 0.01, 4.26], ["Ti", -6.03, -6.14, 10.77], ["Ti", -7.18, -8.2, 8.71], ["Ti", -3.65, -2.04, 10.68], ["Ti", -4.83, -4.12, 8.62], ["Ti", -10.79, -2.08, 14.98], ["Ti", -12.02, -4.1, 12.87], ["Ti", -8.41, 2.14, 15.09], ["Ti", -9.59, -0.05, 12.9], ["Ti", -6.0, 6.16, 15.09], ["Ti", -7.19, 4.13, 12.95], ["Ti", -8.38, -2.02, 19.3], ["Ti", -4.77, 8.22, 12.94], ["Ti", -10.78, -2.07, 6.46], ["Ti", -7.24, -0.03, 17.29], ["Ti", -8.49, 1.99, 6.38], ["Ti", -4.85, 4.17, 17.3], ["Ti", -6.05, 6.13, 6.38], ["Ti", -7.19, 4.12, 4.25], ["Ti", -8.41, -2.0, 10.77], ["Ti", -9.63, -4.1, 8.52], ["Ti", -5.95, 2.13, 10.83], ["Ti", -7.2, -0.07, 8.54], ["Ti", 1.15, -2.05, 10.72], ["Ti", -0.03, -4.14, 8.63], ["Ti", -8.44, 10.33, 15.11], ["Ti", -9.65, 8.21, 12.88], ["Ti", -10.82, 2.08, 19.41], ["Ti", -12.03, 0.06, 17.31], ["Ti", -13.16, 2.09, 6.52], ["Ti", -9.62, 4.1, 17.17], ["Ti", -10.82, 6.11, 6.57], ["Ti", -7.2, 8.2, 17.34], ["Ti", -13.2, -2.13, 10.76], ["Ti", -14.36, -4.03, 8.58], ["Ti", -10.83, 2.07, 10.78], ["Ti", -11.98, 0.02, 8.62], ["Ti", -8.35, 6.14, 10.75], ["Ti", -9.62, 4.12, 8.6], ["Zn", -1.11, 0.68, 6.41], ["Zn", -3.61, -7.45, 10.82], ["Zn", -1.24, -3.36, 10.81], ["Zn", 1.16, -0.65, 15.12], ["Zn", -5.99, 3.34, 6.47], ["Zn", -9.62, -5.48, 12.93], ["Zn", -8.42, -4.78, 10.74], ["Zn", -4.79, -2.73, 12.92], ["Zn", -3.58, 0.75, 10.71], ["Zn", -7.23, -1.32, 4.29], ["Zn", -8.37, -8.88, 6.47], ["Zn", -8.35, 0.8, 10.74], ["Zn", -6.03, 0.73, 15.11], ["Zn", -3.56, 4.78, 15.11], ["Zn", -7.3, 2.68, 8.67], ["Zn", -13.24, 0.69, 10.79], ["Zn", -10.83, 4.87, 10.79], ["Zn", -10.89, 7.46, 10.71], ["Zn", -7.23, 9.56, 12.91], ["Zn", -10.79, 0.72, 15.1], ["Zn", -9.63, 6.88, 17.23], ["Zn", -8.35, 7.58, 15.03], ["Zn", -7.12, 10.97, 17.27], ["Zn", -9.64, 5.49, 4.32], ["Zn", -13.2, -0.7, 6.43]]}, "run_times": ["relaxations with the learned potential PET-MAD, and not DFT, 4 runs (210 atoms): 32 to 66 s each on 4 vCPUs (AMD EPYC, Intel Xeon).", "PBEsol relaxation, in VASP, 4 runs (210 atoms): 601 to 3,335 s each on 32 vCPUs (AMD EPYC, Intel Xeon).", "r²SCAN single point with optical matrix elements, in VASP, 6 runs (210 atoms): 2,534 to 3,548 s each on 32 vCPUs (AMD EPYC).", "PBEsol single point with optical matrix elements, in VASP, 6 runs (210 atoms): 1,251 to 2,325 s each on 32 vCPUs (AMD EPYC, Intel Xeon).", "LDA single point with optical matrix elements, in VASP, 6 runs (210 atoms): 875 to 3,063 s each on 32 vCPUs (AMD EPYC, Intel Xeon)."]}